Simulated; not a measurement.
{"formula": "BiSbTe3", "space_group": "P2/m", "property": "lattice thermal conductivity", "of": {"temperature_K": 600}, "method": {"name": "the phonons' Boltzmann equation with three-phonon, four-phonon and isotope scattering, and wave-like tunnelling between branches, on forces from r²SCAN+rVV10", "program": "The DFT code, phono3py 4.13 and FourPhonon 1.3, with our own scripts for the force constants", "known_error": "Our test against measurement left out runs that failed such a check."}, "notes": ["The conductivity is the ordered model's. Scattering by disorder is left out, so the disordered alloy's may be several times lower, above all where it mixes unlike masses.", "Wavevectors q are in the reciprocal axes of the conventional cell.", "The vibrations are calculated without spin–orbit coupling, which can shift them with such heavy atoms.", "The remaining notes are on the crystal's structure and ground state.", "The ground state's two gaps alone don't show whether spin–orbit coupling has inverted the bands.", "Without spin–orbit coupling, the gap in r²SCAN+rVV10 of a compound of Pb, Bi or Po can be far wider than the real one, as it is in PbTe and Bi₂Te₃.", "With spin–orbit coupling a gap in r²SCAN+rVV10 is usually too narrow, unless the bands are inverted, so it needn't be nearer the real one than the gap without."], "caution": "Some of these results are doubtful; see the notes after them.", "structure": {"cell": {"a": 7.521, "b": 4.338, "c": 10.715, "beta": 103.49}, "sites": [["Bi", "2m", 0.3964, 0, 0.1946], ["Sb", "2n", 0.1015, 0.5, 0.8087], ["Te", "1a", 0, 0, 0], ["Te", "1e", 0.5, 0.5, 0], ["Te", "2m", 0.207, 0, 0.6467], ["Te", "2n", 0.2762, 0.5, 0.3593]], "relaxed_in": "r²SCAN+rVV10", "starting_structure": "an ordered model of a disordered alloy, made by putting other elements into a structure from the Materials Project or the Crystallography Open Database and relaxing it with the learned potential PET-OMat"}, "values": {"conductivity_W_per_m_K": null}, "ground_state": {"method": "r²SCAN+rVV10", "program": "dft", "energy_above_hull_meV_per_atom": 0, "magnetic_order": "none"}, "notes_on_the_results": {"notes": ["The conductivity isn't settled, since much of the heat would pass by tunnelling between modes, which this method overestimates in a crystal of weakly bound layers, chains or molecules.", "The solution itself came to 0.76 W/(m K), as a mean over directions. That and the figures below may be far off, and count as no values. The force constants were fitted to the forces in 142 randomly displaced supercells, with Born charges found by perturbation theory with r²SCAN.", "By direction, the solution came to 1.00 W/(m K) along a, 0.95 along b and 0.35 along c, and its principal values are 0.32, 0.95 and 1.00. The lowest lies 1° from the normal to a and b. The lowest isn't settled, since much of it is tunnelling between modes, which this method overestimates across weakly bound layers or chains.", "The heat capacity is 1.21 MJ/(m³ K). In displacements as large as classical thermal motion's, the cubic forces are 29% of the harmonic ones. The strongest bonds set that figure, which says little of a loosely held atom. Over all the modes, most of which carry little heat, the phonons' widths are on average 7.0% of their frequencies. Four-phonon collisions make 13% of the scattering of those that carry the heat.", "Half of the heat is carried by phonons below 22 cm⁻¹, and nine tenths below 74, in a spectrum that reaches 161. Half is carried by free paths of over 15 nm, in modes that hold 0.98% of the heat capacity. Half is carried by phonons that are faster than 1.4 km/s, and half by those that live longer than 11 ps. These medians follow whichever modes still carry the heat, so more scattering can raise them.", "By frequency, in steps of 20 cm⁻¹ from zero, the shares of the heat are 42, 36, 9, 4, 3 and 3%, with 3% above 120. By branch, counted from the lowest at each wavevector, the first 6 carry 32, 22, 24, 2, 2 and 2%, and the other 24 together 17%.", "These are the 8 modes with the largest shares of the heat on this mesh of 945 wavevectors, each with its number of equivalent wavevectors, its frequency, speed and lifetime, and their joint share: branch 3 at q = (1/9, 0, −1/7), ×2, 15 cm⁻¹, 2.6 km/s, 48 ps, 2.7%; branch 3 at q = (0, 0, 1/7), ×2, 10 cm⁻¹, 2.0 km/s, 76 ps, 2.3%; branch 3 at q = (0, 1/15, 0), ×2, 15 cm⁻¹, 2.8 km/s, 28 ps, 2.0%; branch 3 at q = (1/9, 1/15, 0), ×4, 21 cm⁻¹, 2.8 km/s, 18 ps, 2.0%; branch 3 at q = (1/9, 0, 0), ×2, 17 cm⁻¹, 3.1 km/s, 24 ps, 2.0%; branch 2 at q = (0, 1/15, 1/7), ×4, 10 cm⁻¹, 1.9 km/s, 33 ps, 1.7%; branch 1 at q = (0, 1/15, 0), ×2, 6 cm⁻¹, 1.2 km/s, 120 ps, 1.6%; branch 2 at q = (1/9, 1/15, −1/7), ×4, 12 cm⁻¹, 2.1 km/s, 26 ps, 1.5%. The modes nearest Γ also stand for the longer waves that the mesh misses, so their shares, and those of the lowest frequencies, depend on the mesh.", "It would be 13% higher without four-phonon scattering, the same with one isotope of each element, and 1% lower by relaxation times, which treat every collision as resisting the flow. Tunnelling between modes gives 24% of it, or 0.18 W/(m K), which is left out of the shares of the heat above. Tunnelling isn't calculated again for any figure in grains, with one isotope or without four-phonon scattering. Our own correction for the longest sound waves, which phono3py's mesh samples poorly, gives 9% of the conductivity. In grains of 100 nm, whose walls scatter every phonon, it is 0.63 W/(m K), or 83% as much.", "At 600 K its phonons are strongly damped. Heat then also shifts their frequencies, which is left out, and can change the value by a third or more.", "A separate calculation of its harmonic spectrum, by frozen waves, found no imaginary mode at its own wavevectors."]}, "run_times": {"this_property": ["Drawing of randomly displaced supercells: 1 s on 4 vCPUs (Intel Xeon).", "r²SCAN+rVV10 single point, 146 runs: from 18 s (40 atoms, 12 k-points) to 1.7 min (50 atoms, 40 k-points) on 16 vCPUs (AMD EPYC), summing to 94 min.", "r²SCAN DFPT permittivity and Born charges with their ground state (10 atoms, 120 k-points, further k-points of its own for the field's response): 3.1 min on 16 vCPUs (AMD EPYC).", "phono3py and FourPhonon, phonon Boltzmann transport with three-phonon scattering and randomly sampled four-phonon processes, after a fit of force constants to given forces (10 atoms, 945 three-phonon q-points): 5.5 min on 16 vCPUs (Intel Xeon).", "Together these used 27 vCPU-hours."]}}